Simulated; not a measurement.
{"formula": "Ti4CuInC2", "space_group": "P-6m2", "property": "magnetic ground state among collinear orders", "method": {"name": "r²SCAN", "program": "dft", "known_error": "On metals with no moment on V to Ni or in an f shell in our tests, it told rightly whether a magnet has a net moment or is an antiferromagnet in 4 of 7, gave moments to 7 of 18 that have no magnetic order, and made weak magnets' moments several times too large. Its competing phases and elements may have used any of our builds. Put on one zero, their energies agreed within 0.13 meV per atom in nine of ten, but about one magnetic run in fifty ended in another state."}, "notes": ["The moments are spins alone, and a site's is that within a sphere whose radius is about 0.4 of its atom's shortest bond.", "A label such as Ti2 counts that element's sites, in the structure's order."], "caution": "Some of these results are doubtful; see the notes after them.", "structure": {"cell": {"a": 3.081, "c": 13.594}, "sites": [["Ti", "2g", 0, 0, 0.3208], ["Ti", "2h", "1/3", "2/3", 0.1519], ["Cu", "1a", 0, 0, 0], ["In", "1d", "1/3", "2/3", 0.5], ["C", "2i", "2/3", "1/3", 0.2386]], "relaxed_in": "r²SCAN", "starting_structure": "a calculated one from the Open Quantum Materials Database"}, "values": {"magnetic_order": "ferromagnetic", "kind_of_order_is_decided_in_this_method": false, "net_moment_μB_per_formula_unit": 0.75, "magnetisation_T": 0.078, "site_moments_μB": {"Ti2": 0.13, "Cu": 0.07}, "spin_polarisation_at_fermi_level_percent": -8, "list_of_orders": [{"order": "parallel spins", "energy_meV_per_magnetic_atom": 0}, {"order": "no moments", "energy_meV_per_magnetic_atom": 8.8}]}, "ground_state": {"method": "r²SCAN", "program": "dft", "energy_above_hull_meV_per_atom": 90}, "notes_on_the_results": {"notes": ["By their coarse meshes of k-points, the list's energies can be several meV off.", "The polarisation is averaged over about 0.1 eV, and is negative since it favours the minority spin.", "The magnetic order is undecided, since a rougher run with opposed spins, which are slight within the atomic spheres, ended near or below parallel spins and wasn't followed up. The values are for the lowest of the other states. DFT often gives a metal weak moments that the real one lacks, so this one's may not be real.", "No state is clearly lower than this one, of those found from six collinear starts. The list's distances and energies, per magnetic atom, are from rougher runs with fewer k-points, on the structure relaxed from parallel spins. With the two compared states relaxed and with the full k-points, the best other state lies 8.1 meV per magnetic atom higher. One rougher run, whose opposed spins are slight within the atomic spheres, ended 0.4 meV per magnetic atom below parallel spins, and isn't counted among the other states. So parallel spins may lead by less or not at all. The atoms that count as magnetic here are half of the Ti and all of the Cu."]}}